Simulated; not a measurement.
{"formula": "ScPd8Cu2", "space_group": "C2/m", "property": "electric field gradients and quadrupole couplings", "method": {"name": "r²SCAN", "program": "our DFT code", "known_error": "In our tests on 74 crystals, 83 quadrupole couplings of various elements lay typically 10% from the measured ones, and within 25% four times in five, though small ones can be far off."}, "notes": ["The gradients are for atoms at rest. Vzz is the tensor's principal value of largest size. A coupling is the size of eQVzz/h, for the isotope's tabulated quadrupole moment Q (Stone, IAEA, INDC(NDS)-0833, 2021). A site's number counts its element's sites in the structure's order."], "caution": "Some of these results are doubtful; see the notes after them.", "values": {"sites": {"Sc": {"Vzz_1e21_V_per_m2": -0.18, "asymmetry": 0.14, "isotope": "45Sc", "quadrupole_coupling_size_MHz": 0.971, "highest_NQR_line_MHz": 0.208}, "Pd1": {"Vzz_1e21_V_per_m2": 2.94, "asymmetry": 0.29, "isotope": "105Pd", "quadrupole_coupling_size_MHz": 46.8, "highest_NQR_line_MHz": 13.8}, "Pd2": {"Vzz_1e21_V_per_m2": 4.16, "asymmetry": 0.22, "isotope": "105Pd", "quadrupole_coupling_size_MHz": 66.4, "highest_NQR_line_MHz": 19.7}, "Pd3": {"Vzz_1e21_V_per_m2": -4.54, "asymmetry": 0.45, "isotope": "105Pd", "quadrupole_coupling_size_MHz": 72.5, "highest_NQR_line_MHz": 21.0}, "Pd4": {"Vzz_1e21_V_per_m2": -3.65, "asymmetry": 0.1, "isotope": "105Pd", "quadrupole_coupling_size_MHz": 58.3, "highest_NQR_line_MHz": 17.5}, "Cu": {"Vzz_1e21_V_per_m2": 0.6, "asymmetry": 0.65, "Vzz_axis": "at 48° to its shortest bond (to Pd)", "isotope": "63Cu", "quadrupole_coupling_size_MHz": 3.22, "highest_NQR_line_MHz": 1.72}}}, "structure": {"cell": {"a": 13.814, "b": 3.945, "c": 6.193, "beta": 107.04}, "sites": [["Sc", "2a", 0, 0, 0], ["Pd", "4i", 0.0974, 0, 0.4622], ["Pd", "4i", 0.1828, 0, 0.9176], ["Pd", "4i", 0.358, 0, 0.8016], ["Pd", "4i", 0.4526, 0, 0.2713], ["Cu", "4i", 0.2727, 0, 0.3612]], "relaxed_in": "r²SCAN", "starting_structure": "a calculated one from the Alexandria database"}, "ground_state": {"method": "r²SCAN", "program": "our DFT code", "energy_above_hull_meV_per_atom": 24, "magnetic_order": "none"}, "notes_on_the_results": {"notes": ["At Cu, a coarser mesh of k-points changes the gradient by 7%.", "By Löwdin's projections, Cu's d orbitals hold 9.78 electrons, and dxy + dx²−y² − (dxz + dyz)/2 − dz² is +0.01, with z along the axis of Vzz. These counts move charge from anions to cations, so they compare only between sites with like neighbours, and to about 0.03 electron. A positive imbalance makes Vzz more positive, but uneven p orbitals, which aren't counted, often outweigh it.", "The gradient at Pd1, Pd2, Pd3 and Pd4 is what is left of large parts that cancel. In our repeats of gradients over 0.3 × 10²¹ V/m² that passed our other checks, our DFT code's and VASP's sizes differed by over a quarter at 3 of 36 sites of Pd and 12 of 55 of Pt.", "At Sc, Pd1, Pd2, Pd3 and Pd4, a coarser mesh of k-points may change the gradient by up to a quarter, or by 0.04 × 10²¹ V/m² where it is small."]}, "run_times": {"this_property": ["Our DFT code, r²SCAN single point with electric field gradients, 2 runs (11 atoms): 19 s (600 k-points) and 36 s (1,280 k-points) on 16 vCPUs (AMD EPYC).", "Our DFT code, r²SCAN single point (11 atoms, 600 k-points): 26 s on 16 vCPUs (AMD EPYC).", "Together these used 22 vCPU-minutes."]}}